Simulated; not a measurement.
{"material": "amorphous SiO₂/largely crystalline HfO₂ with an oxide layer of 50% Ra and 50% Zr", "family": "dipole layers between amorphous silica and largely crystalline hafnia", "design": {"dopant": "Zr", "codopant": "Ra", "share": 50}, "added_cations_1e14_per_cm2": {"Ra": 3.63, "Zr": 3.63}, "method": "Learned potentials made this structure. NEP89 quenched the two films, and PET-MAD relaxed them, and then, with every mass set to 25 u, melted the middle of the stack at 5000 K, held it at 3200 K for 4.5 ps, cooled it to 1400 K in 9 ps and then to 100 K, and relaxed it. r²SCAN at 500 eV (PAW, Γ point, dipole correction) then relaxed it for up to 12 steps, towards 0.12 eV/Å. Atoms tagged 0 stayed where the potentials put them, and those tagged 2 moved as one body. The undoped stacks' and crystalline oxides' values were calculated beforehand in the DFT code, with the same PAW files. A threshold shift is the vacuum step of a blank, which is the same stack with a layer of HfO₂, less this stack's.", "check_against_measurements": "This method missed its check: for six elements, differences between mean shifts were 0.32 V off, where 0.25 was allowed and predicting no change gives 0.44. That supports a large change's direction, and not its size. The other quantities are unchecked. No measured shift was compared for Ra. No measured shift was compared for Zr.", "limits": "There is no silicon channel, gate metal or fixed charge, and the layer was put at the interface by hand. The potentials have no explicit long-range electrostatics. PET-MAD's energies favour large dipoles more than r²SCAN's do, so it probably exaggerates differences between layers. The slab's free faces can set its gap. The melt's height is fixed by an assumed volume for each oxide, which the added thickness mostly repeats.", "note": "This is one small glass. Its step scatters from glass to glass by 0.6 to 1.2 V, depending on the layer, so only the mean of many is a prediction. A state's shares are as the DFT code divides it among the atoms, and another division would give other shares.", "zero_of_the_shifts": "The blank only adds HfO₂ to HfO₂, which should shift nothing, yet its vacuum step lies 0.26 ± 0.05 V from that of the stack with no layer, for an unknown cause. So the zero of these shifts is unsure by about that much, and those from the blank were mostly more negative than the measured ones.", "threshold_shift_of_all_cells_V": {"mean": -0.737, "standard_error": 0.071, "cells": 128, "mean_from_the_stack_with_no_layer": -0.472}, "r2SCAN": {"vacuum_step_hafnia_less_silica_eV": -1.338, "slab_gap_eV": 4.415, "highest_filled_state_shares": {"O": 0.95, "Si": 0.0, "Hf": 0.04, "Zr": 0.0, "Ra": 0.0}, "lowest_empty_state_shares": {"O": 0.45, "Si": 0.0, "Hf": 0.48, "Zr": 0.06, "Ra": 0.01}, "threshold_shift_V": -0.343, "largest_force_left_eV_per_angstrom": 0.096, "dopants": {"Ra": {"effective_coordination_number": 8.22, "oxygen_bond_angstrom": 2.901, "share_of_its_oxygens_on_Si": 0.34, "share_of_its_oxygens_on_Hf": 0.72}, "Zr": {"effective_coordination_number": 4.7, "oxygen_bond_angstrom": 2.033, "share_of_its_oxygens_on_Si": 0.42, "share_of_its_oxygens_on_Hf": 0.58}}, "Si_O_Si_bridges": 42, "oxygens_on_one_Si": 12, "O_O_bonds": 0}, "structure_from_the_learned_potentials": {"cell_angstrom": [10.5, 10.5, 30.0], "elements": "O O Si O O Si O Si Si O O O Si O O O O O O O O O O Si O O O O O Si Si O Si Si O O O O Si O O O O Si Si O Si Si Si O O Si Si O Si O O O Si O O O Si O Si O O Si O O O Si O O Hf O O O Hf O Hf O O O O O O Hf O O Hf O O O O O Hf O Hf O Hf O Hf O Hf Hf O Hf Hf Hf O Hf O O Hf O O Hf O Hf O Hf O O O O O O O O Hf Hf O Hf O O O O Hf O Hf O O O Zr O O O Zr O O O Ra O Ra O Zr Zr Ra O Ra O O O", "tags": "10111001000001111011110001100110010111100010001010000010110100100001101012122121121112211211112112221122221222212121212211221221111211122221121211111111111111111111", "positions_angstrom": [[6.374, 5.506, 13.629], [4.267, 9.809, 8.907], [6.819, 4.515, 14.826], [2.506, 0.083, 12.903], [2.511, 0.978, 10.402], [1.011, 0.326, 6.86], [6.202, 9.382, 6.987], [1.72, 10.479, 11.47], [4.406, 6.244, 7.328], [1.91, 1.123, 5.758], [3.037, 5.492, 7.719], [6.726, 3.792, 5.299], [10.164, 8.204, 6.747], [0.948, 6.22, 10.188], [0.146, 0.131, 11.676], [7.363, 10.483, 13.679], [9.708, 4.146, 10.632], [7.624, 4.59, 7.717], [2.138, 9.155, 10.56], [6.966, 6.803, 11.361], [5.545, 3.58, 15.226], [10.229, 2.23, 13.65], [8.337, 10.475, 7.977], [10.288, 6.881, 9.288], [7.386, 8.302, 9.026], [1.703, 3.893, 9.429], [7.58, 9.289, 11.468], [5.408, 3.419, 7.581], [9.9, 5.67, 8.282], [6.49, 9.579, 12.673], [7.004, 6.842, 12.981], [10.489, 1.35, 7.565], [3.357, 1.663, 6.285], [0.815, 4.629, 10.591], [8.288, 2.269, 6.645], [3.952, 1.83, 16.243], [4.488, 1.808, 13.572], [7.426, 8.642, 16.242], [7.792, 7.943, 10.526], [9.252, 4.658, 5.795], [2.946, 2.609, 7.566], [0.332, 9.541, 6.134], [6.013, 8.124, 13.366], [2.288, 4.052, 7.894], [7.985, 3.82, 6.327], [8.599, 2.178, 9.281], [8.35, 3.217, 10.473], [4.647, 9.438, 7.366], [2.775, 10.173, 9.416], [0.233, 6.815, 6.112], [1.908, 10.267, 8.084], [6.268, 4.406, 8.57], [8.918, 1.454, 7.883], [4.84, 5.424, 5.963], [9.621, 3.247, 14.746], [10.433, 8.205, 8.361], [1.41, 4.524, 12.097], [6.892, 3.958, 10.037], [7.622, 9.087, 7.64], [9.274, 7.374, 10.462], [4.16, 0.255, 6.513], [5.475, 5.844, 8.537], [4.085, 0.281, 13.256], [4.175, 7.852, 7.119], [10.364, 5.351, 6.75], [8.543, 8.26, 6.587], [1.026, 4.237, 6.893], [4.19, 2.673, 14.901], [8.436, 7.201, 13.639], [4.233, 2.712, 5.369], [8.182, 2.256, 11.769], [5.255, 3.833, 5.984], [8.032, 7.868, 20.827], [6.661, 0.877, 24.641], [6.869, 6.021, 20.53], [6.664, 4.376, 24.651], [1.41, 0.875, 24.641], [1.941, 5.648, 16.201], [2.705, 9.617, 24.272], [0.995, 4.421, 20.736], [4.241, 8.039, 19.468], [9.431, 2.624, 22.882], [8.18, 2.172, 18.735], [7.218, 5.341, 16.177], [5.502, 7.931, 21.041], [9.102, 7.876, 24.693], [6.709, 6.123, 22.689], [6.906, 2.685, 20.426], [2.84, 6.594, 18.82], [6.706, 9.626, 22.684], [1.562, 6.358, 20.521], [0.262, 0.822, 21.07], [0.332, 6.571, 18.89], [8.02, 0.889, 20.917], [6.71, 2.633, 22.687], [5.55, 9.639, 19.0], [9.4, 8.018, 19.371], [1.458, 6.121, 22.689], [2.708, 2.62, 24.275], [6.662, 7.878, 24.642], [6.893, 9.645, 20.594], [5.638, 2.29, 18.872], [7.957, 9.623, 24.268], [4.178, 9.619, 22.882], [0.044, 0.874, 23.168], [7.958, 2.622, 24.272], [5.593, 4.415, 20.985], [7.958, 6.123, 24.274], [2.706, 6.118, 24.277], [0.043, 7.873, 23.168], [3.851, 7.87, 24.699], [6.715, 7.015, 17.148], [3.856, 4.369, 24.701], [8.015, 3.52, 14.439], [5.292, 7.871, 23.171], [2.825, 7.961, 20.934], [4.18, 6.121, 22.888], [9.435, 0.804, 19.473], [1.41, 7.87, 24.644], [0.047, 4.374, 23.172], [8.038, 4.416, 20.296], [1.659, 9.662, 20.589], [9.102, 0.871, 24.692], [9.429, 9.625, 22.876], [2.792, 0.826, 20.95], [3.85, 0.865, 24.695], [1.46, 2.63, 22.688], [2.453, 8.601, 16.234], [0.41, 2.098, 18.877], [3.029, 9.685, 18.996], [1.478, 7.168, 17.204], [5.297, 4.373, 23.175], [5.508, 0.837, 21.042], [1.553, 2.464, 20.493], [10.171, 7.724, 16.492], [4.183, 2.623, 22.888], [1.456, 9.621, 22.685], [9.106, 4.372, 24.695], [5.292, 0.871, 23.169], [9.849, 10.109, 14.532], [9.026, 8.456, 15.082], [1.413, 4.373, 24.65], [8.24, 9.678, 18.945], [9.43, 6.123, 22.885], [1.756, 5.086, 13.98], [0.251, 7.892, 21.021], [5.614, 6.535, 18.868], [2.778, 6.8, 13.785], [9.163, 0.823, 12.79], [8.119, 6.647, 18.572], [3.008, 2.574, 19.154], [4.903, 7.052, 16.305], [4.085, 4.373, 17.742], [5.122, 10.248, 12.119], [9.549, 4.283, 18.0], [4.332, 9.896, 14.579], [3.832, 7.974, 14.937], [4.228, 0.915, 19.48], [6.857, 0.961, 16.585], [10.402, 4.654, 14.717], [1.346, 0.742, 16.306], [9.663, 2.457, 16.15], [2.961, 3.656, 14.616], [0.28, 9.617, 19.029]]}, "structure_after_r2SCAN": {"cell_angstrom": [10.5, 10.5, 30.0], "elements": "O O Si O O Si O Si Si O O O Si O O O O O O O O O O Si O O O O O Si Si O Si Si O O O O Si O O O O Si Si O Si Si Si O O Si Si O Si O O O Si O O O Si O Si O O Si O O O Si O O Hf O O O Hf O Hf O O O O O O Hf O O Hf O O O O O Hf O Hf O Hf O Hf O Hf Hf O Hf Hf Hf O Hf O O Hf O O Hf O Hf O Hf O O O O O O O O Hf Hf O Hf O O O O Hf O Hf O O O Zr O O O Zr O O O Ra O Ra O Zr Zr Ra O Ra O O O", "tags": "10111001000001111011110001100110010111100010001010000010110100100001101012122121121112211211112112221122221222212121212211221221111211122221121211111111111111111111", "positions_angstrom": [[6.125, 5.745, 13.637], [4.267, 9.809, 8.907], [6.594, 4.837, 14.896], [2.602, 0.398, 12.86], [2.626, 1.128, 10.288], [1.011, 0.326, 6.86], [6.202, 9.382, 6.987], [1.817, 10.753, 11.442], [4.406, 6.244, 7.328], [1.91, 1.123, 5.758], [3.037, 5.492, 7.719], [6.726, 3.792, 5.299], [10.164, 8.204, 6.747], [0.962, 6.247, 10.178], [0.256, 0.515, 11.608], [7.493, 10.443, 13.635], [9.701, 4.172, 10.594], [7.624, 4.59, 7.717], [2.157, 9.339, 10.634], [6.908, 6.85, 11.328], [5.323, 3.948, 15.391], [10.06, 2.513, 13.747], [8.337, 10.475, 7.977], [10.288, 6.881, 9.288], [7.386, 8.302, 9.026], [1.71, 3.92, 9.444], [7.513, 9.366, 11.358], [5.408, 3.419, 7.581], [9.9, 5.67, 8.282], [6.479, 9.759, 12.569], [6.805, 7.022, 12.935], [10.489, 1.35, 7.565], [3.357, 1.663, 6.285], [0.806, 4.659, 10.606], [8.288, 2.269, 6.645], [3.782, 2.114, 16.403], [4.425, 2.156, 13.741], [7.239, 9.127, 16.166], [7.781, 7.967, 10.522], [9.252, 4.658, 5.795], [2.946, 2.609, 7.566], [0.332, 9.541, 6.134], [5.813, 8.339, 13.147], [2.288, 4.052, 7.894], [7.985, 3.82, 6.327], [8.599, 2.178, 9.281], [8.339, 3.245, 10.455], [4.647, 9.438, 7.366], [2.797, 10.243, 9.406], [0.233, 6.815, 6.112], [1.908, 10.267, 8.084], [6.268, 4.406, 8.57], [8.918, 1.454, 7.883], [4.84, 5.424, 5.963], [9.336, 3.468, 14.836], [10.433, 8.205, 8.361], [1.313, 4.599, 12.147], [6.882, 3.972, 10.025], [7.622, 9.087, 7.64], [9.262, 7.372, 10.464], [4.16, 0.255, 6.513], [5.475, 5.844, 8.537], [4.156, 0.631, 13.303], [4.175, 7.852, 7.119], [10.364, 5.351, 6.75], [8.543, 8.26, 6.587], [1.026, 4.237, 6.893], [4.009, 2.983, 15.078], [8.205, 7.431, 13.632], [4.233, 2.712, 5.369], [8.13, 2.339, 11.771], [5.255, 3.833, 5.984], [7.683, 8.666, 20.706], [6.316, 1.685, 24.524], [6.538, 6.798, 20.414], [6.319, 5.184, 24.534], [1.064, 1.683, 24.525], [1.62, 6.006, 16.237], [2.36, 10.425, 24.156], [0.616, 5.218, 20.659], [3.9, 8.83, 19.336], [9.086, 3.432, 22.765], [7.888, 2.998, 18.708], [7.03, 5.758, 16.174], [5.14, 8.738, 20.921], [8.757, 8.684, 24.577], [6.364, 6.931, 22.572], [6.602, 3.467, 20.316], [2.544, 7.299, 18.733], [6.36, 10.434, 22.567], [1.229, 7.135, 20.404], [-0.082, 1.606, 20.967], [0.017, 7.35, 18.796], [7.696, 1.655, 20.825], [6.365, 3.441, 22.57], [5.21, 10.437, 18.881], [9.056, 8.778, 19.262], [1.112, 6.929, 22.572], [2.362, 3.428, 24.158], [6.316, 8.686, 24.526], [6.545, 10.447, 20.474], [5.356, 3.057, 18.777], [7.612, 10.431, 24.151], [3.832, 10.427, 22.765], [-0.302, 1.682, 23.051], [7.613, 3.43, 24.155], [5.237, 5.242, 20.863], [7.613, 6.931, 24.157], [2.361, 6.926, 24.16], [-0.302, 8.681, 23.051], [3.506, 8.678, 24.582], [6.492, 7.52, 17.012], [3.51, 5.177, 24.584], [7.756, 3.816, 14.466], [4.946, 8.679, 23.054], [2.48, 8.763, 20.796], [3.835, 6.929, 22.772], [9.118, 1.605, 19.361], [1.064, 8.678, 24.527], [-0.299, 5.182, 23.055], [7.702, 5.213, 20.232], [1.32, 10.456, 20.448], [8.757, 1.679, 24.576], [9.084, 10.433, 22.759], [2.455, 1.594, 20.81], [3.505, 1.673, 24.578], [1.115, 3.438, 22.571], [2.286, 8.983, 16.122], [0.154, 2.838, 18.787], [2.676, 10.475, 18.84], [1.186, 7.634, 17.069], [4.952, 5.181, 23.059], [5.157, 1.63, 20.926], [1.239, 3.268, 20.391], [9.909, 8.106, 16.266], [3.837, 3.431, 22.771], [1.111, 10.43, 22.568], [8.76, 5.18, 24.578], [4.946, 1.679, 23.052], [9.96, 10.336, 14.396], [8.763, 8.889, 14.895], [1.068, 5.181, 24.533], [7.908, 10.47, 18.825], [9.085, 6.932, 22.768], [1.51, 5.288, 14.044], [-0.097, 8.683, 20.905], [5.315, 7.362, 18.709], [2.468, 7.019, 13.769], [9.26, 1.012, 12.798], [7.84, 7.332, 18.496], [2.752, 3.464, 19.173], [4.737, 7.362, 16.015], [3.903, 5.108, 17.648], [5.232, 10.704, 12.149], [9.333, 4.995, 17.837], [4.377, 10.166, 14.562], [3.583, 8.302, 14.781], [3.892, 1.746, 19.324], [6.606, 1.405, 16.645], [10.16, 4.863, 14.827], [1.13, 1.099, 16.324], [9.28, 2.653, 16.215], [2.736, 3.908, 14.767], [-0.064, 10.386, 18.879]]}, "run_times": ["melt and quench of 2 cells with the learned potential PET-MAD, 64 runs (164 atoms): 1,951 to 5,797 s each on 4 vCPUs (AMD EPYC, Intel Xeon).", "r²SCAN relaxation, 128 runs (164 atoms): 260 to 1,866 s each on 16 vCPUs (AMD EPYC, Intel Xeon).", "HSE06 single point, 4 runs (164 atoms): 632 to 1,075 s each on 16 vCPUs (AMD EPYC, Intel Xeon)."]}